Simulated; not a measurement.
{"formula": "NaSrFeH6", "space_group": "F-43m", "property": "altermagnetism and spin splitting", "method": {"name": "r²SCAN", "program": "dft", "known_error": "Its classing of a given order agreed with a second analysis for all 137 antiferromagnets in our tests, so it is as sure as the calculated order and structure."}, "notes": ["The remaining notes are on the crystal's structure and ground state.", "r²SCAN can choose the wrong magnetic order, or give one to a crystal that really has none.", "r²SCAN puts the magnetic metals Cr, Fe and Co too low in energy beside many of their compounds, so this crystal's energy above the hull may be too high."], "caution": "The crystal's structure or ground state is in some doubt; see the notes after the results.", "values": {"is_altermagnet": false, "largest_spin_moment_within_a_sphere_μB": 0.83}, "structure": {"cell": {"a": 7.309}, "sites": [["Na", "4a", 0, 0, 0], ["Sr", "4b", 0.5, 0.5, 0.5], ["Fe", "4c", 0.25, 0.25, 0.25], ["H", "24g", 0.0327, 0.25, 0.25]], "relaxed_in": "r²SCAN", "starting_structure": "a calculated one, made by putting other elements into a structure from the Materials Project or the Crystallography Open Database and relaxing it with the learned potential PET-OMat"}, "ground_state": {"method": "r²SCAN", "program": "dft", "energy_above_hull_meV_per_atom": 29, "magnetic_order": "antiferromagnetic"}, "notes_on_the_results": {"notes": ["In the calculated order, spins are opposed in 2/3 of the Fe–Fe pairs at 5.17 Å and in none at 7.31 Å. The real crystal's pattern can be another.", "It isn't an altermagnet, since a translation takes one spin's atoms to the other's, which makes the two spins' bands the same at every k-point. None of the orders that were searched is one.", "The remaining notes are on the crystal's structure and ground state.", "In its magnetic order, a distortion strains the crystal by up to 2.0% and shifts atoms by up to 0.04 Å, which is averaged out in the structure that is given.", "Without a U, the gap in r²SCAN of a compound with moments on an open d shell can be several times too narrow."]}}